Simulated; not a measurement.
{"formula": "AgCuIn2S4", "space_group": "I-42m", "property": "Seebeck coefficient against doping and temperature", "of": {"carriers": "holes"}, "method": {"name": "Boltzmann equation at a constant relaxation time, on HSE06's bands with spin–orbit coupling, as our own script fitted them to its levels and r²SCAN's", "program": "The DFT code and BoltzTraP2 26.3.1", "known_error": "In our tests on 16 doped crystals with gaps under 1 eV in r²SCAN, it missed 66 measured coefficients by 20 μV/K in the median, and nine in ten by under 70."}, "notes": ["BoltzTraP2 interpolated the bands from 126 k-points that symmetry leaves distinct, and misses further points near the edges by about 2 meV.", "Each mass is that of one parabolic band with as many holes and the same conductivity or Seebeck coefficient.", "The values without an axis are for grains of all orientations side by side.", "While one sign of carrier conducts, the coefficient depends on how the relaxation time changes with energy, and not on its length. The second set of values has scattering in proportion to the density of states, which in doped crystals missed measurements by more, nearly always falling short, and sometimes had the wrong sign.", "Doping only moves the Fermi level in the static crystal's bands, which is crude at 10²¹ per cm³. Phonon drag and polarons are left out, and whether the crystal can be so doped or so heated isn't calculated.", "The remaining notes are on the crystal's structure and ground state.", "r²SCAN puts Cu's and Ag's filled d levels too high, so such a compound's gap is typically 0.6 to 1.1 eV too narrow, and can close."], "caution": "Some of these results are doubtful; see the notes after them.", "values": {"net_doping_per_cm3": [1e+18, 1e+19, 1e+20, 1e+21], "seebeck_coefficient_microvolt_per_K": {"300 K": [552, 357, 178, 69], "600 K": [669, 471, 280, 123], "900 K": [714, 536, 340, 163]}, "seebeck_coefficient_with_scattering_by_density_of_states_microvolt_per_K": {"300 K": [460, 269, 110, 36], "600 K": [581, 384, 198, 67], "900 K": [161, 444, 258, 96]}, "seebeck_coefficient_by_axis_microvolt_per_K": {"a": {"300 K": [551, 355, 176, 69], "600 K": [667, 469, 278, 125], "900 K": [715, 536, 341, 166]}, "c": {"300 K": [556, 360, 184, 71], "600 K": [675, 477, 285, 121], "900 K": [712, 535, 339, 156]}}, "conductivity_over_relaxation_time_1e18_per_ohm_m_s": {"300 K": [0.033, 0.33, 3.2, 28], "600 K": [0.03, 0.3, 3.0, 27], "900 K": [0.028, 0.28, 2.7, 25]}, "conductivity_over_relaxation_time_by_axis_1e18_per_ohm_m_s": {"a": {"300 K": [0.035, 0.35, 3.4, 29], "600 K": [0.032, 0.32, 3.1, 28], "900 K": [0.029, 0.29, 2.8, 26]}, "c": {"300 K": [0.029, 0.29, 2.8, 28], "600 K": [0.027, 0.27, 2.7, 26], "900 K": [0.026, 0.25, 2.5, 23]}}, "undoped_seebeck_coefficient_microvolt_per_K": {"600 K": -622, "900 K": -401}, "undoped_seebeck_coefficient_with_scattering_by_density_of_states_microvolt_per_K": {"600 K": -905, "900 K": -594}, "undoped_seebeck_coefficient_by_axis_microvolt_per_K": {"a": {"600 K": -612, "900 K": -394}, "c": {"600 K": -645, "900 K": -415}}, "undoped_conductivity_over_relaxation_time_1e18_per_ohm_m_s": {"600 K": 0.00012, "900 K": 0.0082}, "undoped_conductivity_over_relaxation_time_by_axis_1e18_per_ohm_m_s": {"a": {"600 K": 0.00013, "900 K": 0.0083}, "c": {"600 K": 0.00012, "900 K": 0.0079}}, "undoped_carriers_of_each_sign_per_cm3": {"600 K": 650000000000000.0, "900 K": 4.7e+16}, "fermi_level_below_the_valence_band_top_eV": {"300 K": [-0.09, -0.03, 0.05, 0.19], "600 K": [-0.25, -0.13, -0.01, 0.18], "900 K": [-0.44, -0.26, -0.08, 0.14]}, "conductivity_mass_in_electron_masses": {"300 K": [0.85, 0.85, 0.88, 1.0], "600 K": [0.93, 0.93, 0.95, 1.0], "900 K": [1.0, 1.0, 1.0, 1.1]}, "seebeck_mass_in_electron_masses": {"300 K": [1.6, 1.6, 1.7, 2.4], "600 K": [1.9, 2.0, 2.0, 2.3], "900 K": [2.1, 2.1, 2.2, 2.3]}, "highest_power_factor_over_relaxation_time_1e10_W_per_m_K2_s": {"300 K": 14, "600 K": 42, "900 K": 67}, "doping_at_that_power_factor_per_cm3": {"300 K": 9e+20, "600 K": 1e+21, "900 K": 1e+21}, "seebeck_coefficient_at_that_power_factor_microvolt_per_K": {"300 K": 72, "600 K": 123, "900 K": 163}, "with_a_coefficient_of_at_least_100_microvolt_per_K": {"highest_power_factor_over_relaxation_time_1e10_W_per_m_K2_s": {"300 K": 13}, "doping_at_that_power_factor_per_cm3": {"300 K": 4e+20}, "seebeck_coefficient_at_that_power_factor_microvolt_per_K": {"300 K": 100}}, "gap_of_these_bands_eV": 1.09}, "structure": {"cell": {"a": 5.681, "c": 11.296}, "sites": [["Ag", "2a", 0, 0, 0], ["Cu", "2b", 0, 0, 0.5], ["In", "4d", 0, 0.5, 0.25], ["S", "8i", 0.2316, 0.2316, 0.3803]], "relaxed_in": "r²SCAN", "starting_structure": "a calculated one from the Alexandria database"}, "ground_state": {"method": "r²SCAN", "program": "dft", "energy_above_hull_meV_per_atom": 6, "magnetic_order": "none"}, "notes_on_the_results": {"notes": ["The bands are r²SCAN's, corrected by a fit to HSE06's own levels at 53 k-points. Near the edges the fit misses a point that is left out of it by about 3 meV, on average.", "The bands have a gap of 1.09 eV, against a gap of 0.29 eV in r²SCAN with spin–orbit coupling.", "Within 0.3 eV of their top, the valence bands have maxima at Γ (one valley), at Γ (one valley, 0.02 eV lower) and at Γ (one valley, 0.17 eV lower).", "The undoped crystal's own electrons and holes change the coefficient by 10 μV/K or more up to 10¹⁸ per cm³ at 900 K, and the second set's often at heavier doping and lower temperature too. Those values hang on the gap, and on giving electrons and holes the same relaxation time.", "The undoped values hang on the gap, and the coefficient above all on the assumption that electrons and holes have the same relaxation time. At 600 and 900 K they hold only for a perfect crystal, since a real one's defects can outnumber so few carriers. At 600 K the coefficient can be tens of μV/K off, since the sums count no state over 18 kT from the Fermi level. At 300 K the gap is too wide for the sums to give them.", "The highest power factor is sought among the dopings of 10¹⁷ to 10²¹ per cm³ that give the coefficient the carriers' own sign, and leave the Fermi level within 0.5 eV of the gap. At 600 and 900 K it is still rising at one of those limits. At 300 K its coefficient is under 100 μV/K in size, so the carriers' own conduction of heat would leave a poor thermoelectric."]}, "run_times": {"this_property": ["r²SCAN+SOC single point with band energies, 4 runs (8 atoms, 5×5×5 k-mesh): from 8 s (bands at 12 k-points) to 19 s (bands at 70 k-points) on 16 vCPUs (AMD EPYC), summing to 56 s.", "r²SCAN+SOC single point with band energies, 3 runs (8 atoms, 5×5×5 k-mesh): from 21 s (bands at 4 k-points) to 24 s (bands at 2 k-points) on 4 vCPUs (AMD EPYC), summing to 67 s.", "Gaussian-process model of a hybrid's correction to the bands, 3 runs: 1 s each on 4 vCPUs (AMD EPYC), summing to 3 s.", "HSE06+SOC single point with band energies, 2 runs (8 atoms, 16 k-points, light settings): 1.8 min (bands at 28 k-points) and 1.9 min (bands at 20 k-points) on 16 vCPUs (AMD EPYC).", "BoltzTraP2, band interpolation and Boltzmann transport (8 atoms, 8 bands, 126 irreducible k-points): 7 s on 4 vCPUs (AMD EPYC).", "BoltzTraP2, band interpolation and search for valleys (8 atoms, 8 bands, 126 irreducible k-points): 7 s on 4 vCPUs (AMD EPYC).", "Together these used 79 vCPU-minutes."]}}